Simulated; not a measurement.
{"formula": "MgCu4ZnAl2", "space_group": "P4/mmm", "property": "Bader charges", "method": {"name": "r²SCAN, with Bader's analysis of the density", "program": "our DFT code", "known_error": "In our tests on over 100 crystals, our DFT code's and VASP's mean charges of an element differed by 0.01 e in the median, and by about 0.3 e at most, in perchlorates, where our DFT code's match a calculation with all the electrons."}, "notes": ["Sites are numbered by element in the order of the structure's list, and are given only where an element's atoms differ by 0.05 e or more.", "A Bader charge is not an oxidation state: in a salt it's usually smaller, and in an alloy it also counts how the atoms share the space.", "Our own script averages the atoms' charges, and gives any maximum of the density on a bond between two like atoms of a non-metal or metalloid to those atoms.", "Electrons between the atoms, as in an electride, count as an atom's unless the density has a maximum there."], "structure": {"cell": {"a": 4.207, "c": 5.977}, "sites": [["Mg", "1a", 0, 0, 0], ["Cu", "4i", 0, 0.5, 0.2605], ["Zn", "1d", 0.5, 0.5, 0.5], ["Al", "1b", 0, 0, 0.5], ["Al", "1c", 0.5, 0.5, 0]], "relaxed_in": "r²SCAN", "starting_structure": "a calculated one from the Open Quantum Materials Database"}, "values": {"mean_charges_e": {"Mg": 1.6, "Cu": -1.03, "Zn": 0.16, "Al": 1.18}, "charges_of_unlike_sites_e": {"Al1": 1.32, "Al2": 1.04}, "mean_basin_volumes_Å3": {"Mg": 5.2, "Cu": 17.2, "Zn": 12.4, "Al": 9.8}}, "ground_state": {"method": "r²SCAN", "program": "our DFT code", "energy_above_hull_meV_per_atom": 56, "magnetic_order": "none"}, "run_times": {"this_property": ["Our DFT code, r²SCAN single point with Bader charges (8 atoms, 810 k-points): 31 s on 4 vCPUs (AMD EPYC)."]}}